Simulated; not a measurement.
{"formula": "HfSnSe3", "space_group": "Pnma", "property": "electric field gradients and quadrupole couplings", "method": {"name": "r²SCAN+rVV10", "program": "dft", "known_error": "In our tests on 74 crystals, 83 quadrupole couplings of various elements lay typically 10% from the measured ones, and within 25% four times in five, though small ones can be far off."}, "notes": ["The gradients are for atoms at rest. Vzz is the tensor's principal value of largest size. A coupling is the size of eQVzz/h, for the isotope's tabulated quadrupole moment Q (Stone, IAEA, INDC(NDS)-0833, 2021). A site's number counts its element's sites in the structure's order.", "Spin–orbit coupling is left out, which can move the gradients at and beside Hf and Sn. In our tests it moved some heavy elements' by next to nothing, and Bi's in Bi₂Se₃ by over half."], "caution": "The crystal's structure or ground state is in some doubt; see the notes after the results.", "values": {"sites": {"Hf": {"Vzz_1e21_V_per_m2": -4.75, "asymmetry": 0.16, "Vzz_axis": "at 31° to its shortest bond (to Se)", "isotope": "177Hf", "quadrupole_coupling_size_MHz": 387, "highest_NQR_line_MHz": 82.8}, "Sn": {"Vzz_1e21_V_per_m2": -10.7, "asymmetry": 0.53}, "Se1": {"Vzz_1e21_V_per_m2": -2.32, "asymmetry": 0.37}, "Se2": {"Vzz_1e21_V_per_m2": 11.6, "asymmetry": 0.12}, "Se3": {"Vzz_1e21_V_per_m2": -15.6, "asymmetry": 0.12}}}, "structure": {"cell": {"a": 9.642, "b": 3.829, "c": 14.541}, "sites": [["Hf", "4c", 0.1577, 0.25, 0.0504], ["Sn", "4c", 0.0502, 0.25, 0.6664], ["Se", "4c", 0.0175, 0.25, 0.8912], ["Se", "4c", 0.1723, 0.25, 0.4906], ["Se", "4c", 0.2646, 0.25, 0.218]], "relaxed_in": "r²SCAN+rVV10", "starting_structure": "a calculated one from the Alexandria database"}, "ground_state": {"method": "r²SCAN+rVV10", "program": "dft", "energy_above_hull_meV_per_atom": 1, "magnetic_order": "none"}, "notes_on_the_results": {"notes": ["The remaining notes are on the crystal's structure and ground state.", "At its size, the gap in r²SCAN+rVV10 is typically 20 to 40% too narrow, by our tests, and can be under half the real one."]}, "run_times": {"this_property": ["r²SCAN+rVV10 single point with electric field gradients (20 atoms, 72 k-points): 22 s on 16 vCPUs (AMD EPYC)."]}}